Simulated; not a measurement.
{"series": "Ti(CH2)*, on the clean faces of conductors", "what_changes": "the face", "about": "These values are gathered from the members' own records, and the series may have further members that aren't given here. A pair of members is compared in the methods that have both. The methods disagree on it if two put it in opposite orders, each by more than any stated margin, and it's otherwise too close to tell if one is within that margin. Signs are counted likewise. A percentage is null where the mean size is within the margin. Agreement between methods doesn't show that they're right.", "quantities": [{"quantity": "the energy of Ti(solid) + CH4(g) → Ti(CH2)* + H2(g), in eV", "methods_and_checks": ["Plane-wave PAW DFT. rev-vdW-DF2 made the structures and vibrations, from starts that learned potentials proposed, and r²SCAN+rVV10, optB88-vdW and RPBE are single points on those structures. optB88-vdW is close kin to rev-vdW-DF2, so their agreement shows little, and RPBE has no dispersion, so it binds large fragments too weakly. A star marks what is adsorbed. Each fragment is alone in its cell on a clean face, where a film that grows is crowded and rough. Energies are electronic, with no zero-point energy unless they say so. Against 9 binding energies of H, O and small molecules on Ru, Rh and Ir, derived from measurements, the mean absolute error was 0.33 eV (29% of the mean size) in rev-vdW-DF2, 0.49 (43%) in r²SCAN+rVV10, 0.33 (29%) in optB88-vdW and 0.29 (25%) in RPBE. In rev-vdW-DF2, all of them were too strong. RPBE's error is mostly that of NH₃ and two alkanes, which it binds too weakly or not at all. In rev-vdW-DF2, 7 differences between them of over 0.2 eV (0.61 on average) were 25% off, and 100% had the right sign. So rev-vdW-DF2 missed our pass mark (0.2 eV and 25%, with differences under 50% off and 85% right in sign). Trends between faces are barely tested. No measured case had a halogen, a precursor or a large ligand, or was on Mo or a compound. In all 26 whole reactions that were checked against tabulated enthalpies (of metal halides, carbonyls and RuO₄), all four methods put the way from the gaseous precursor to the film too far uphill, by a mean 1.6 to 1.9 eV a molecule (47% to 57% of the mean size). Their spread doesn't show this error, and how it's shared among the steps is unknown."], "members": [{"member": "Al₃Ti(110)", "note": "It had the program's warning on its electronic state: unconfirmed state.", "rev-vdW-DF2": 1.02, "r²SCAN+rVV10": 0.9, "optB88-vdW": 1.0, "RPBE": 1.31}, {"member": "C49-TiSi₂(021)", "rev-vdW-DF2": 0.14, "r²SCAN+rVV10": 0.03, "optB88-vdW": 0.2, "RPBE": 0.65}, {"member": "C54-TiSi₂(111)", "rev-vdW-DF2": 0.4, "r²SCAN+rVV10": 0.36, "optB88-vdW": 0.42, "RPBE": 0.83}, {"member": "C54-TiSi₂(131)", "rev-vdW-DF2": 0.73, "r²SCAN+rVV10": 0.65, "optB88-vdW": 0.74, "RPBE": 1.19}, {"member": "TiSi(210)", "rev-vdW-DF2": 1.4, "r²SCAN+rVV10": 1.41, "optB88-vdW": 1.44, "RPBE": 1.91}, {"member": "Ti₅Si₃(0001)", "note": "It has no spin in r²SCAN+rVV10, which would make the slab a stronger magnet. Its energy includes rev-vdW-DF2's change with spin less the clean slab's, of -0.02 eV. It had the program's warning on its electronic state: changed order, unconfirmed state.", "rev-vdW-DF2": 0.23, "r²SCAN+rVV10": 0.25, "optB88-vdW": 0.32, "RPBE": 0.76}, {"member": "γ-TiAl(110)", "rev-vdW-DF2": 0.75, "r²SCAN+rVV10": 0.77, "optB88-vdW": 0.74, "RPBE": 1.1}], "agreement": {"margin": 0.05, "all methods but RPBE": {"on_each_member's_sign": {"agree": 6, "disagree": 0, "too_close_to_tell": 1}, "on_each_pair's_order": {"agree": 20, "disagree": 0, "too_close_to_tell": 1}}, "all methods": {"on_each_member's_sign": {"agree": 6, "disagree": 0, "too_close_to_tell": 1}, "on_each_pair's_order": {"agree": 20, "disagree": 1}}, "r²SCAN+rVV10 against rev-vdW-DF2": {"on_each_member's_sign": {"agree": 6, "disagree": 0, "too_close_to_tell": 1}, "on_each_pair's_order": {"agree": 20, "disagree": 0, "too_close_to_tell": 1}, "mean_difference": -0.0429, "mean_absolute_difference_as_percent_of_the_mean_size": 8.6, "mean_absolute_difference_in_changes_between_members_as_percent_of_their_mean_size": 13.5}, "optB88-vdW against rev-vdW-DF2": {"on_each_member's_sign": {"agree": 7, "disagree": 0}, "on_each_pair's_order": {"agree": 20, "disagree": 0, "too_close_to_tell": 1}, "mean_difference": 0.0271, "mean_absolute_difference_as_percent_of_the_mean_size": 5.4, "mean_absolute_difference_in_changes_between_members_as_percent_of_their_mean_size": 8.8}, "RPBE against rev-vdW-DF2": {"on_each_member's_sign": {"agree": 7, "disagree": 0}, "on_each_pair's_order": {"agree": 20, "disagree": 0, "too_close_to_tell": 1}, "mean_difference": 0.44, "mean_absolute_difference_as_percent_of_the_mean_size": 66.0, "mean_absolute_difference_in_changes_between_members_as_percent_of_their_mean_size": 19.6}}}]}